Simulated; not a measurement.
{"fragment": "SiCl3N(C(CH3)(NCH3))(CH3)", "formula": "SiC4H9N2Cl3", "face": "CoSi₂(110)", "about": "Part of a network of reactions for the thermal atomic layer deposition of CoSi2 on itself. The slab was cut from the crystal at rev-vdW-DF2's lattice (a = 5.349 Å), and is 7.6 Å thick, with its lowest 60% of atoms held and Co and Si outermost. In rev-vdW-DF2 its surface energy is 16% above that of the lowest face that was tried, (111), at chemical potentials midway between those of the film's equilibria with its two neighbouring solids. In rev-vdW-DF2's tests of this slab with Cl, CO and an adatom, a finer k-mesh than the energies' moved an energy of adsorption by up to 0.03 eV (1.8%), a wider cell (where the site was the same) by 0.02 eV (1.3%), and more held layers by 0.03 eV (1.8%), where the percentages are of those energies' mean size.", "method": "Plane-wave PAW DFT. rev-vdW-DF2 made the structures and vibrations, from starts that learned potentials proposed, and r²SCAN+rVV10, optB88-vdW and RPBE are single points on those structures. optB88-vdW is close kin to rev-vdW-DF2, so their agreement shows little, and RPBE has no dispersion, so it binds large fragments too weakly. A star marks what is adsorbed. Each fragment is alone in its cell on a clean face, where a film that grows is crowded and rough. Energies are electronic, with no zero-point energy unless they say so. The slab is Co40Si80, with its lowest 72 atoms held, in a cell of 1.62 nm² by 27.5 Å, with a dipole correction. Its k-mesh is 2×2 shifted for structures and 2×2 shifted for energies, which are extrapolated from a Gaussian smearing of 0.2 eV. Each energy had a search for lower electronic states. rev-vdW-DF2's also tested for a magnet, and the other methods have spin only where it found one. Free molecules and solids were relaxed in rev-vdW-DF2 too, in cells and meshes of their own, and each method has one cutoff for them and the slab. Atoms count as bonded within 1.22 times the sum of their covalent radii plus 0.1 Å, and hollows of different stacking aren't told apart. Wavenumbers are with the slab held still, so by the reduced mass the stretch of a bond to one of its atoms is too low, by up to about half where that atom is much the lighter.", "search": "The learned potential PET-MAD relaxed 112 starts, which were made by bringing the free molecule down onto the face, so a form that lies behind a barrier isn't among them. It then tried 96 changes to the lowest. Another learned potential relaxed 144 more starts. DFT relaxed 4 of the proposed structures.", "known_errors": ["Against 9 binding energies of H, O and small molecules on Ru, Rh and Ir, derived from measurements, the mean absolute error was 0.33 eV (29% of the mean size) in rev-vdW-DF2, 0.49 (43%) in r²SCAN+rVV10, 0.33 (29%) in optB88-vdW and 0.29 (25%) in RPBE. In rev-vdW-DF2, all of them were too strong. RPBE's error is mostly that of NH₃ and two alkanes, which it binds too weakly or not at all. In rev-vdW-DF2, 7 differences between them of over 0.2 eV (0.61 on average) were 25% off, and 100% had the right sign. So rev-vdW-DF2 missed our pass mark (0.2 eV and 25%, with differences under 50% off and 85% right in sign). Trends between faces are barely tested. No measured case had a halogen, a precursor or a large ligand, or was on Mo or a compound.", "A random 75 early fragments were searched again, about three times as hard and from another seed. In rev-vdW-DF2 that found a state over 0.1 eV lower (3% of a mean formation energy) in 6 of them, by at most 0.8 eV. The larger ones among them had had about 50 to 65 starts on PET-MAD, where later ones have 112."], "adsorption_energy_eV": {"reaction": "SiCl3N(C(CH3)(NCH3))(CH3)(g) → SiCl3N(C(CH3)(NCH3))(CH3)*", "rev-vdW-DF2": -0.73, "r²SCAN+rVV10": -0.9, "optB88-vdW": -0.87, "RPBE": 0.46, "range": "1.36 eV, 184% of their mean size (0.17 eV without RPBE)", "signs": "differ, but only by RPBE's"}, "formation_energy_eV": {"reaction": "4 CH4(g) + 2 NH3(g) + SiH4(g) + 3 HCl(g) → SiCl3N(C(CH3)(NCH3))(CH3)* + 10 H2(g)", "rev-vdW-DF2": 0.73, "r²SCAN+rVV10": 1.03, "optB88-vdW": 0.44, "RPBE": 3.39, "range": "2.95 eV, 211% of their mean size (0.59 eV without RPBE)", "signs": "agree"}, "desorption": {"about": "Whole, by detailed balance with an ideal gas, assuming that every collision sticks with no barrier, on 15 sites a nm². It may react sooner. The adsorbate's atoms vibrate harmonically on a rigid slab, with imaginary modes and those under 50 cm⁻¹ raised to that, which understates the entropy of what is loosely bound.", "°C": [200, 300, 400], "rev-vdW-DF2_zero_point_change_on_adsorbing_eV": 0.04, "free_energy_of_adsorption_at_10_Pa_eV": {"r²SCAN+rVV10": [0.62, 0.92, 1.22], "optB88-vdW": [0.65, 0.95, 1.26]}, "log10_rate_constant_per_s": {"r²SCAN+rVV10": [10.3, 11.8, 12.8], "optB88-vdW": [10.6, 12.1, 13.1], "range": [0.3, 0.3, 0.3]}, "unbound_at_this_structure_or_too_weakly_bound_for_a_rate_in": ["rev-vdW-DF2", "RPBE"]}, "in_rev-vdW-DF2": {"bonded": "N to 1 Co", "bonds_to_the_slab_Å": {"N5–Co(s)": [2.05]}, "own_bonds_Å": {"C1–N5": 1.47, "N5–C6": 1.3, "C6–C7": 1.5, "C6–N11": 1.41, "N11–C12": 1.48, "N11–Si16": 1.73, "Si16–Cl17": 2.04, "Si16–Cl18": 2.05, "Si16–Cl19": 2.05}, "bader_charge_e": 0.01, "bader_charges_e": {"C1": 0.29, "N5": -1.1, "C6": 0.98, "C7": 0.0, "N11": -1.46, "C12": 0.32, "Si16": 2.92, "Cl17": -0.74, "Cl18": -0.73, "Cl19": -0.73}, "work_function_eV": {"clean": 5.1, "with_it": 4.28}, "d_band_centre_of_the_bonded_atoms_when_clean_eV": -1.15, "largest_move_of_a_slab_atom_Å": 0.24, "wavenumbers_cm-1": "15 17 22 45 52 86 99 107 114 141 150 166 174 194 199 218 247 268 310 334 380 428 468 568 576 606 608 659 886 939 995 1036 1053 1074 1100 1131 1160 1265 1339 1374 1399 1413 1420 1425 1430 1442 1458 1562 2924 2938 2938 2994 3001 3005 3028 3030 3033", "poses_and_their_eV_above_it_on_the_structures_mesh": [["N to 1 Co", 0.0], ["N to 1 Co", 0.05], ["N to 1 Co and 1 Si; C to 1 Co", 0.12]], "structure_Å": "C1 0.00 0.00 2.77; H2 -0.14 -0.38 3.80; H3 0.86 0.69 2.76; H4 0.24 -0.83 2.10; N5 -1.21 0.67 2.28; C6 -2.01 1.20 3.16; C7 -3.36 1.74 2.82; H8 -3.70 2.48 3.55; H9 -3.34 2.20 1.82; H10 -4.11 0.92 2.78; N11 -1.64 1.28 4.53; C12 -2.66 0.83 5.50; H13 -3.49 1.54 5.61; H14 -2.19 0.70 6.48; H15 -3.06 -0.14 5.18; Si16 -0.39 2.32 5.11; Cl17 0.40 3.38 3.57; Cl18 -1.19 3.60 6.49; Cl19 1.08 1.26 6.07; Co(s) -1.38 0.72 0.24"}, "run_times": ["a search for a fragment's poses with the learned potential PET-MAD (139 atoms): 2,121 s on 16 vCPUs (AMD EPYC).", "relaxations with a learned potential, and not DFT (139 atoms): 44 s on one shared H100.", "rev-vdW-DF2 relaxation of a slab, 5 runs (120 to 139 atoms): 55 to 1,114 s each on 16 vCPUs (AMD EPYC, Intel Xeon).", "rev-vdW-DF2 single point on a slab, with a search for lower electronic states, 3 runs (120 to 139 atoms): 70 to 537 s each on 16 vCPUs (AMD EPYC, Intel Xeon).", "r²SCAN+rVV10 single point on a slab, with a search for lower electronic states, 2 runs (120 to 139 atoms): 176 to 239 s each on 16 vCPUs (AMD EPYC).", "optB88-vdW single point on a slab, with a search for lower electronic states, 2 runs (120 to 139 atoms): 33 to 106 s each on 16 vCPUs (AMD EPYC, Intel Xeon).", "RPBE single point on a slab, with a search for lower electronic states, 2 runs (120 to 139 atoms): 49 to 98 s each on 16 vCPUs (AMD EPYC, Intel Xeon).", "rev-vdW-DF2 force constants of an adsorbate by finite differences in the DFT code, 4 runs (139 atoms): 698 to 1,662 s each on 16 vCPUs (AMD EPYC, Intel Xeon)."]}